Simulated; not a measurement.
{"series": "Core levels after a step on hydroxylated monoclinic HfO₂(-111), with 2.3 terminal OH and 2.3 bridging OH per nm²: first a precursor of Hf binds at O–H and loses NMe₂ as HNMe₂; then the grafted group loses NMe₂ as HNMe₂ to another O–H; and in this step the grafted group loses NMe₂ as HNMe₂ to another O–H", "what_changes": "the rest of the precursor", "about": "These values are gathered from the members' own records, and the series may have further members that aren't given here. A pair of members is compared in the methods that have both. The methods disagree on it if two put it in opposite orders, each by more than any stated margin, and it's otherwise too close to tell if one is within that margin. Signs are counted likewise. A percentage is null where the mean size is within the margin. Agreement between methods doesn't show that they're right.", "quantities": [{"quantity": "Hf 4f7/2 binding energy from the clean face's vacuum level, in eV", "methods_and_checks": ["Plane-wave PAW DFT in VASP 6.6.1, as the difference of total energies with and without a core hole, corrected on a surface for the hole's periodic images. Each functional takes the same structure, which r²SCAN+rVV10 in our DFT code relaxed, mostly from a learned potential's proposal. Each element's binding energies are tied to one measured line, so the functionals' agreement on their size shows little, and it's their changes between members that test them. The runs have a frozen core, and on our test molecules r²SCAN's 2p shifts of Al, Si, P and S were on average 6 to 7% larger than all-electron PySCF's, by up to 0.6 eV, and some metals' were off by as large a share or more. A small shift whose initial- and final-state parts nearly cancel can be off by a larger one. A member with unlike atoms of an element gives the sort that its note names. Unless the quantity names an element, that atom can be of another element from one member to the next, as the one that binds comes first. Outside metals each face has its own zero, its vacuum level, so a change of binding energy between faces includes that of their potentials, and spectra wouldn't show it as it stands. Members can differ in their site and coverage, and their own records have the known errors."], "members": [{"member": "Hf(NMe₂)₄", "note": "4f7/2 of Hf in C2H6HfN, bonded to N, and to 4 O of the surface; its sort is unchecked against measurements", "r²SCAN": 20.22, "HSE06": 20.2, "PBEsol": 19.95}, {"member": "HfCp(NMe₂)₃", "note": "4f7/2 of Hf in C5H5Hf, bonded to 5 C, and to 3 O of the surface; its sort is unchecked against measurements", "r²SCAN": 21.25, "HSE06": 21.21, "PBEsol": 20.94}], "agreement": {"margin": 0.1, "all methods": {"on_each_member's_sign": {"agree": 2, "disagree": 0}, "on_each_pair's_order": {"agree": 1, "disagree": 0}}, "HSE06 against r²SCAN": {"on_each_member's_sign": {"agree": 2, "disagree": 0}, "on_each_pair's_order": {"agree": 1, "disagree": 0}, "mean_difference": -0.03, "mean_absolute_difference_as_percent_of_the_mean_size": 0.1, "mean_absolute_difference_in_changes_between_members_as_percent_of_their_mean_size": 1.9}, "PBEsol against r²SCAN": {"on_each_member's_sign": {"agree": 2, "disagree": 0}, "on_each_pair's_order": {"agree": 1, "disagree": 0}, "mean_difference": -0.29, "mean_absolute_difference_as_percent_of_the_mean_size": 1.4, "mean_absolute_difference_in_changes_between_members_as_percent_of_their_mean_size": 3.9}}}, {"quantity": "C 1s binding energy from the clean face's vacuum level, in eV", "methods_and_checks": ["Plane-wave PAW DFT in VASP 6.6.1, as the difference of total energies with and without a core hole, corrected on a surface for the hole's periodic images. Each functional takes the same structure, which r²SCAN+rVV10 in our DFT code relaxed, mostly from a learned potential's proposal. Each element's binding energies are tied to one measured line, so the functionals' agreement on their size shows little, and it's their changes between members that test them. The runs have a frozen core, and on our test molecules r²SCAN's 2p shifts of Al, Si, P and S were on average 6 to 7% larger than all-electron PySCF's, by up to 0.6 eV, and some metals' were off by as large a share or more. A small shift whose initial- and final-state parts nearly cancel can be off by a larger one. A member with unlike atoms of an element gives the sort that its note names. Unless the quantity names an element, that atom can be of another element from one member to the next, as the one that binds comes first. Outside metals each face has its own zero, its vacuum level, so a change of binding energy between faces includes that of their potentials, and spectra wouldn't show it as it stands. Members can differ in their site and coverage, and their own records have the known errors."], "members": [{"member": "Hf(NMe₂)₄", "note": "1s of C in C2H6HfN, bonded to 3 H and N; its sort is unchecked against measurements", "r²SCAN": 290.45, "HSE06": 290.5, "PBEsol": 290.41}, {"member": "HfCp(NMe₂)₃", "note": "1s of C in C5H5Hf, bonded to H, 2 C and Hf; its sort is unchecked against measurements", "r²SCAN": 290.09, "HSE06": 290.23, "PBEsol": 290.1}], "agreement": {"margin": 0.1, "all methods": {"on_each_member's_sign": {"agree": 2, "disagree": 0}, "on_each_pair's_order": {"agree": 1, "disagree": 0}}, "HSE06 against r²SCAN": {"on_each_member's_sign": {"agree": 2, "disagree": 0}, "on_each_pair's_order": {"agree": 1, "disagree": 0}, "mean_difference": 0.095, "mean_absolute_difference_as_percent_of_the_mean_size": 0.0, "mean_absolute_difference_in_changes_between_members_as_percent_of_their_mean_size": 25.0}, "PBEsol against r²SCAN": {"on_each_member's_sign": {"agree": 2, "disagree": 0}, "on_each_pair's_order": {"agree": 1, "disagree": 0}, "mean_difference": -0.015, "mean_absolute_difference_as_percent_of_the_mean_size": 0.0, "mean_absolute_difference_in_changes_between_members_as_percent_of_their_mean_size": 13.9}}}, {"quantity": "shift from the substrate's own line, of a surface atom that the species has changed, in eV", "methods_and_checks": ["Plane-wave PAW DFT in VASP 6.6.1, as the difference of total energies with and without a core hole, corrected on a surface for the hole's periodic images. Each functional takes the same structure, which r²SCAN+rVV10 in our DFT code relaxed, mostly from a learned potential's proposal. Each element's binding energies are tied to one measured line, so the functionals' agreement on their size shows little, and it's their changes between members that test them. The runs have a frozen core, and on our test molecules r²SCAN's 2p shifts of Al, Si, P and S were on average 6 to 7% larger than all-electron PySCF's, by up to 0.6 eV, and some metals' were off by as large a share or more. A small shift whose initial- and final-state parts nearly cancel can be off by a larger one. A member with unlike atoms of an element gives the sort that its note names. Unless the quantity names an element, that atom can be of another element from one member to the next, as the one that binds comes first. Outside metals each face has its own zero, its vacuum level, so a change of binding energy between faces includes that of their potentials, and spectra wouldn't show it as it stands. Members can differ in their site and coverage, and their own records have the known errors."], "members": [{"member": "Hf(NMe₂)₄", "note": "1s of surface O bonded to Hf, and to Hf of the species; its sort is unchecked against measurements", "r²SCAN": -0.87, "HSE06": -0.88, "PBEsol": -0.85}, {"member": "HfCp(NMe₂)₃", "note": "1s of surface O bonded to Hf, and to Hf of the species; its sort is unchecked against measurements", "r²SCAN": -0.42, "HSE06": -0.44, "PBEsol": -0.43}], "agreement": {"margin": 0.1, "all methods": {"on_each_member's_sign": {"agree": 2, "disagree": 0}, "on_each_pair's_order": {"agree": 1, "disagree": 0}}, "HSE06 against r²SCAN": {"on_each_member's_sign": {"agree": 2, "disagree": 0}, "on_each_pair's_order": {"agree": 1, "disagree": 0}, "mean_difference": -0.015, "mean_absolute_difference_as_percent_of_the_mean_size": 2.3, "mean_absolute_difference_in_changes_between_members_as_percent_of_their_mean_size": 2.2}, "PBEsol against r²SCAN": {"on_each_member's_sign": {"agree": 2, "disagree": 0}, "on_each_pair's_order": {"agree": 1, "disagree": 0}, "mean_difference": 0.005, "mean_absolute_difference_as_percent_of_the_mean_size": 2.3, "mean_absolute_difference_in_changes_between_members_as_percent_of_their_mean_size": 6.7}}}]}